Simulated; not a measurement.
{"material": "ZrNi₂Si₂ on 4H-SiC(0001)", "family": "contacts to silicon carbide", "design": {"semiconductor": "4H-SiC", "face": "(0001)", "contact": "ZrNi2Si2"}, "name": "ZrNi₂Si₂ on 4H-SiC(0001)", "semiconductor": "4H-SiC", "semiconductor_face": "(0001)", "contact": "ZrNi2Si2", "contact_structure": "relaxed from COD 1530965", "contact_space_group": "I4/mmm", "spin": "none, so any magnetic order is left out", "terminating_element": null, "segregated_element": null, "method": "Periodic cells of alternating semiconductor and contact, each with two interfaces and its own orientation of the contact, which takes the strain. The learned potential PET-MAD chose each cell's endings and arrangement. Our DFT code then relaxed all but the semiconductor's middle in r²SCAN (PAW, 480 eV). A barrier joins r²SCAN's Fermi level to the bulk's HSE06 band edges through the electrostatic potential in that middle, with spin–orbit coupling in the valence edge. It is the named face's, and the interface energy is the mean of that face's and the opposite one's. The interface energy is against the bulk semiconductor and the strained contact, whose strain energy is the learned potential's, at the chemical potentials given, which are in the middle of any range that is left free, and against the pure element for any added atoms. That with no reservoir has each cell at the potentials that favour it least, of those that the two crystals allow. A relaxation has settled once its forces are under 0.12 eV/Å and the next step promises under 0.03 eV, or once they are under 0.35 eV/Å and two steps have gained under 0.03 eV.", "check_against_measurements": {"summary": "This method failed its comparison with measurements on such contacts. Against 8 published barriers of cleanly laid or reacted contacts on bare 6H-SiC, it was 0.39 eV off (root mean square), and 0.18 eV too high on average. Seven more, on oxygen-covered 3C-SiC, were 0.71 eV too low. Over all 15, the difference between two contacts was 0.51 eV off, which is worse than the 0.41 eV of predicting none, and had the right sign in only 12 of 23 pairs that differ by 0.2 eV or more. Most compounds, and interface energies, are unchecked. The calculated gaps are 0.11 to 0.14 eV under the measured ones in Hara's thesis (Kyoto University). So these values are this method's, and aren't known to be a real contact's.", "properties": {}}, "notes": ["with one cell, the barrier is that of the arrangement found, and another search could give a different one", "on this polar face the barrier is rough, as the potential's slope in the semiconductor's middle is followed in a straight line to the face", "every interface is clean and at 0 K; the search lets the outer 3 to 4 Å of each crystal mix, which for a reactive metal can take up most or all of the contact, as that may be only 11 Å thick", "the search is short and can miss the lowest arrangement, and the barriers have no image lowering or band bending", "the k-mesh is shifted to leave out the zone's centre, so states at a band's very edge aren't sampled; a negative barrier means that the Fermi level lies in the band, and its size is rough", "VASP supplied the band edges' small steps from the k-mesh to the true extrema, and the spin–orbit shift", "the search could add or remove outer atoms, so the element that meets the contact needn't be the one that usually ends this face"], "electron_barrier_eV": 1.96, "hole_barrier_eV": 1.17, "hse06_band_gap_eV": 3.14, "interface_energy_J_per_m2": 1.44, "interface_energy_with_no_reservoir_J_per_m2": 2.02, "values_are": "means over the cells", "cells_without_a_result": 0, "barrier_standard_error_eV": 0.27, "barrier_standard_error_is": "from the 0.27 eV by which such a contact's cells usually scatter", "chemical_potentials_against_the_elements_eV": {"Si": -0.36, "C": -0.36, "Zr": -1.76, "Ni": -0.88}, "cells": [{"contact_face": "(110)", "contact_strains_percent": [0.4, -4.3], "area_angstrom2": 24.6, "formula": "C27Ni10Si39Zr6", "electron_barrier_eV": 1.96, "hole_barrier_eV": 1.17, "interface_energy_J_per_m2": 1.44, "rough_electron_barrier_at_the_opposite_face_eV": 1.95, "k_mesh": [6, 6, 1], "largest_force_eV_per_angstrom": 0.071, "relaxation_settled": true, "thickest_mixed_layer_angstrom": 0.0, "contact_atoms": 28, "contact_atoms_over_3.6_angstrom_from_the_semiconductors": 22, "structure_from_the_learned_potential": {"lattice_angstrom": [[0.0, 5.327, 0.0], [-4.614, -2.664, 0.0], [-1.526, -3.527, 39.01]], "species": ["Si", "Si", "Zr", "Ni", "Ni", "Zr", "Si", "Si", "C", "C", "C", "Si", "Si", "Si", "C", "C", "C", "Si", "Si", "Si", "C", "C", "C", "Si", "Si", "Si", "C", "C", "C", "Si", "Si", "Si", "C", "C", "C", "Si", "Si", "Si", "C", "C", "C", "Si", "Si", "Si", "C", "C", "C", "Si", "Si", "Si", "C", "C", "C", "Si", "Si", "Si", "C", "C", "C", "Si", "Si", "Si", "Si", "Si", "Zr", "Ni", "Ni", "Zr", "Si", "Si", "Ni", "Ni", "Zr", "Si", "Si", "Ni", "Ni", "Zr", "Si", "Si", "Ni", "Ni"], "cartesian_positions_angstrom": [[-1.157, -0.001, -15.174], [-3.462, 2.662, -15.174], [-4.614, -0.003, -15.174], [-2.303, 1.335, -13.717], [-2.312, -1.33, -13.717], [-4.616, -2.656, -12.656], [-1.225, 2.672, -12.26], [-3.392, 0.009, -12.26], [-4.615, 2.661, -10.387], [-1.53, 2.657, -10.377], [-3.088, -0.007, -10.377], [-1.524, 4.447, -9.786], [-3.093, 1.782, -9.786], [-4.616, -0.919, -9.751], [-1.542, 4.438, -7.881], [-3.074, 1.774, -7.882], [-4.615, -0.891, -7.862], [-4.614, 0.889, -7.249], [-3.074, 3.548, -7.245], [-1.541, 0.884, -7.245], [-1.538, 0.886, -5.348], [-3.074, -1.778, -5.348], [-4.613, 0.888, -5.35], [-4.613, -0.889, -4.729], [-1.537, 4.438, -4.727], [-3.076, 1.775, -4.727], [-4.614, -0.888, -2.836], [-1.538, 4.44, -2.836], [-3.076, 1.776, -2.836], [-3.076, 0.0, -2.205], [0.0, 0.0, -2.205], [-1.538, 2.664, -2.205], [-3.076, 0.0, -0.312], [0.0, 0.0, -0.312], [-1.538, 2.664, -0.312], [-4.614, -0.888, 0.312], [-1.538, 4.44, 0.312], [-3.076, 1.776, 0.312], [-4.614, -0.888, 2.199], [-1.538, 4.44, 2.199], [-3.076, 1.776, 2.199], [-1.538, 0.888, 2.83], [-3.076, -1.776, 2.83], [-4.614, 0.888, 2.83], [-1.537, 0.889, 4.725], [-3.075, -1.775, 4.725], [-4.614, 0.89, 4.725], [-4.612, -0.887, 5.351], [-1.538, 4.442, 5.352], [-3.076, 1.776, 5.35], [-3.076, 1.776, 7.238], [-1.538, 4.444, 7.24], [-4.612, -0.888, 7.238], [-1.537, 2.666, 7.867], [-4.612, 2.665, 7.879], [-3.077, 0.002, 7.878], [-1.54, 2.67, 9.748], [-4.61, 2.669, 9.779], [-3.081, 0.005, 9.778], [-0.011, 1.786, 10.407], [-3.066, 1.786, 10.408], [-1.539, 4.436, 10.433], [-2.75, 1.807, 12.793], [-0.306, 1.808, 12.793], [-1.523, -0.865, 13.264], [-3.829, 0.472, 14.288], [-3.84, -2.192, 14.288], [-1.527, 1.801, 15.658], [-0.374, 4.463, 15.733], [-2.682, -0.864, 15.732], [-3.835, -2.196, 17.066], [-3.833, 0.468, 17.067], [-1.527, -0.863, 18.43], [-0.389, 1.799, 18.419], [-2.669, 1.8, 18.42], [-3.835, 0.467, 19.779], [-3.833, -2.196, 19.78], [-1.527, 1.8, 21.128], [-0.387, 4.463, 21.137], [-2.671, -0.864, 21.139], [-3.836, -2.196, 22.501], [-3.834, 0.468, 22.502]]}, "structure_relaxed_in_r2scan": {"lattice_angstrom": [[0.0, 5.327, 0.0], [-4.614, -2.664, 0.0], [-1.53, -3.527, 39.017]], "species": ["Si", "Si", "Zr", "Ni", "Ni", "Zr", "Si", "Si", "C", "C", "C", "Si", "Si", "Si", "C", "C", "C", "Si", "Si", "Si", "C", "C", "C", "Si", "Si", "Si", "C", "C", "C", "Si", "Si", "Si", "C", "C", "C", "Si", "Si", "Si", "C", "C", "C", "Si", "Si", "Si", "C", "C", "C", "Si", "Si", "Si", "C", "C", "C", "Si", "Si", "Si", "C", "C", "C", "Si", "Si", "Si", "Si", "Si", "Zr", "Ni", "Ni", "Zr", "Si", "Si", "Ni", "Ni", "Zr", "Si", "Si", "Ni", "Ni", "Zr", "Si", "Si", "Ni", "Ni"], "cartesian_positions_angstrom": [[-1.153, 0.0, -15.175], [-3.459, 2.674, -15.176], [-4.612, 0.005, -15.163], [-2.306, 1.336, -13.728], [-2.305, -1.328, -13.722], [-4.613, -2.657, -12.645], [-1.243, 2.666, -12.252], [-3.368, 0.001, -12.252], [-4.612, 2.664, -10.393], [-1.527, 2.657, -10.376], [-3.083, -0.006, -10.376], [-1.524, 4.445, -9.779], [-3.087, 1.782, -9.779], [-4.612, -0.913, -9.742], [-1.54, 4.44, -7.882], [-3.072, 1.777, -7.882], [-4.613, -0.888, -7.863], [-4.613, 0.891, -7.246], [-3.073, 3.551, -7.242], [-1.54, 0.887, -7.242], [-1.539, 0.887, -5.349], [-3.074, -1.776, -5.349], [-4.613, 0.89, -5.351], [-4.614, -0.888, -4.725], [-1.538, 4.44, -4.723], [-3.076, 1.776, -4.723], [-4.614, -0.888, -2.836], [-1.538, 4.44, -2.836], [-3.076, 1.776, -2.836], [-3.076, 0.0, -2.205], [0.0, 0.0, -2.205], [-1.538, 2.664, -2.205], [-3.076, 0.0, -0.312], [0.0, 0.0, -0.312], [-1.538, 2.664, -0.312], [-4.614, -0.888, 0.312], [-1.538, 4.44, 0.312], [-3.076, 1.776, 0.312], [-4.614, -0.888, 2.199], [-1.538, 4.44, 2.199], [-3.076, 1.776, 2.199], [-1.538, 0.888, 2.83], [-3.076, -1.776, 2.83], [-4.614, 0.888, 2.83], [-1.537, 0.886, 4.726], [-3.074, -1.777, 4.726], [-4.615, 0.887, 4.726], [-4.612, -0.89, 5.348], [-1.538, 4.44, 5.352], [-3.076, 1.773, 5.349], [-3.078, 1.771, 7.238], [-1.537, 4.44, 7.247], [-4.612, -0.892, 7.238], [-1.538, 2.659, 7.86], [-4.611, 2.661, 7.875], [-3.078, -0.003, 7.874], [-1.536, 2.657, 9.743], [-4.605, 2.662, 9.786], [-3.081, -0.002, 9.786], [-0.014, 1.779, 10.382], [-3.059, 1.779, 10.381], [-1.536, 4.423, 10.457], [-2.74, 1.829, 12.786], [-0.322, 1.83, 12.787], [-1.53, -0.845, 13.241], [-3.827, 0.486, 14.282], [-3.847, -2.176, 14.277], [-1.531, 1.813, 15.643], [-0.372, 4.476, 15.719], [-2.688, -0.856, 15.719], [-3.835, -2.187, 17.057], [-3.838, 0.476, 17.049], [-1.53, -0.856, 18.453], [-0.385, 1.81, 18.414], [-2.675, 1.803, 18.414], [-3.837, 0.474, 19.781], [-3.836, -2.19, 19.771], [-1.53, 1.805, 21.116], [-0.381, 4.474, 21.141], [-2.677, -0.862, 21.141], [-3.837, -2.19, 22.518], [-3.836, 0.474, 22.506]]}}], "notes_on_the_results": {"notes": ["the search could add or remove atoms at the chemical potentials given, as if from a reservoir, and the interface energy includes what that gained; had the two crystals been their only source, with pure elements left over, the same cells would give 2.02 J/m², or less if those elements reacted in turn"]}, "run_times": ["structure search with the learned potential PET-MAD, 2 runs (82 to 132 atoms): 597 to 1,018 s each on 16 vCPUs (AMD EPYC).", "r²SCAN relaxation in our DFT code (82 atoms): 61 s on 16 vCPUs (AMD EPYC).", "r²SCAN single point in our DFT code (82 atoms): 168 s on 16 vCPUs (AMD EPYC)."]}